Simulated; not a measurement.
{"formula": "Fe", "space_group": "Im-3m", "property": "the elastic constants, and the bulk, shear and Young's moduli", "method": {"name": "small strains, starting from the crystal as relaxed in vdW-DF3-opt2", "program": "VASP 6.6.1", "run_in": "vdW-DF3-opt2", "as_run": ["VASP strained the relaxed crystal, in vdW-DF3-opt2."], "in_general": "The cell is strained slightly along each independent direction, its atoms are relaxed, and the elastic constants are read from the stresses, in the ground state's own method and magnetic order. The moduli are Hill's means for a dense polycrystal at 0 K. They say how a perfect crystal gives at first, and nothing of when it yields or breaks. Our DFT code, VASP or ABINIT gives the forces and stresses, and our own scripts fit the constants to them. Outside our DFT code they also relax the atoms, and they correct VASP's stress for its cutoff."}, "notes": ["VASP strained the relaxed crystal, in vdW-DF3-opt2."], "caution": "Some of these results are doubtful; see the notes after them.", "structure": {"cell": {"a": 2.806}, "sites": [["Fe", "2a", 0, 0, 0]], "relaxed_in": "vdW-DF3-opt2", "starting_structure": "a measured one from the Crystallography Open Database"}, "values": {"bulk_modulus_in_GPa": null, "shear_modulus_in_GPa": null, "Young's_modulus_in_GPa": null}, "notes_on_the_results": {"notes": ["Stiffness: no reliable result. A strained cell lies 1.8 meV per atom lower than it would if its stress were linear in the strain, so the stresses give no reliable elastic constants. That can happen where a strain lets an open shell's orbitals or spins settle into another state, or where the crystal is near an instability.", "A linear fit to the stresses all the same gives, in GPa, C₁₁ = 307, C₁₂ = 165, C₄₄ = 116 (atoms relaxed under strains of about 2%). Hill's mean of those gives a bulk modulus of 212 GPa and a shear modulus of 95.3 GPa. These numbers may be far off, and don't count as results."]}, "run_times": {"this_calculation": ["The learned potential PET-OMat, finite-difference Hessian to precondition DFT's relaxation, 3 runs (1 atom): 1 s each on 4 vCPUs (AMD EPYC), summing to 3 s.", "VASP, vdW-DF3-opt2 relaxation in a fixed cell for the elastic constants, 3 runs (1 atom, 33×33×33 k-mesh, spin-polarised, 1 step): 79 s to 4.2 min each on 16 vCPUs, summing to 9.8 min.", "Together these used 2.6 vCPU-hours."]}}